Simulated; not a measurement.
{"formula": "Au2ReCl8", "space_group": "P-1", "property": "magnetic ground state among collinear orders", "method": {"name": "r²SCAN+rVV10", "program": "dft", "known_error": "On oxides and halides that come out as metals without a U in our tests, it told rightly whether a magnet has a net moment or is an antiferromagnet in 25 of 44, and gave moments to 32 of 38 that have no magnetic order. Its competing phases and elements may have used any of our builds. Put on one zero, their energies agreed within 0.13 meV per atom in nine of ten, but about one magnetic run in fifty ended in another state."}, "notes": ["The moments are spins alone, and a site's is that within a sphere whose radius is about 0.4 of its atom's shortest bond. That holds only a third to three quarters of a 4d or 5d ion's spin.", "A label such as Cl2 counts that element's sites, in the structure's order.", "The values with spin–orbit coupling rest on a further run, with no atom moved and the spins started along c. All the others leave it out.", "The polarisation is averaged over about 0.1 eV.", "Without a U, r²SCAN+rVV10 can turn an insulating oxide or halide with moments into a metal.", "The magnetic orders were compared without spin–orbit coupling, which is strong on Re, and can change which is lowest.", "r²SCAN+rVV10 can give a metal moments that are too large, or that the real one lacks, and can choose the wrong order."], "caution": "Some of these results are doubtful; see the notes after them.", "values": {"magnetic_order": "ferromagnetic", "kind_of_order_is_decided_in_this_method": false, "net_moment_μB_per_formula_unit": 1.36, "magnetisation_T": 0.06, "site_moments_μB": {"Au": -0.17, "Re": 1.17, "Cl2": 0.04, "Cl3": 0.07, "Cl4": -0.11}, "spin_polarisation_at_fermi_level_percent": 7, "with_spin_orbit": {"sizes_of_spin_moments_μB": {"Au": 0.16, "Re": 1.14}, "net_spin_moment_μB_per_formula_unit": 1.36}, "without_it_on_the_same_k_points": {"sizes_of_spin_moments_μB": {"Au": 0.17, "Re": 1.17}, "net_spin_moment_μB_per_formula_unit": 1.37}, "list_of_orders": [{"order": "parallel spins", "energy_meV_per_magnetic_atom": 0}, {"order": "spins opposed in none of the Re–Re pairs at 6.19 Å, all at 6.56 Å and all at 6.97 Å", "energy_meV_per_magnetic_atom": 2.5}, {"order": "spins opposed in all of the Re–Re pairs at 6.19 Å, none at 6.56 Å and none at 6.97 Å", "energy_meV_per_magnetic_atom": 20}, {"order": "spins opposed in all of the Re–Re pairs at 6.19 Å, all at 6.56 Å and all at 6.97 Å", "energy_meV_per_magnetic_atom": 23}]}, "structure": {"cell": {"a": 6.185, "b": 6.561, "c": 6.968, "alpha": 87.03, "beta": 70.39, "gamma": 87.37}, "sites": [["Au", "2i", 0.181, 0.4604, 0.5724], ["Re", "1a", 0, 0, 0], ["Cl", "2i", 0.0817, 0.6706, 0.1233], ["Cl", "2i", 0.2532, 0.1362, 0.1315], ["Cl", "2i", 0.2886, 0.9373, 0.7014], ["Cl", "2i", 0.4741, 0.5892, 0.2917]], "relaxed_in": "r²SCAN+rVV10", "starting_structure": "a calculated one from the Alexandria database"}, "ground_state": {"method": "r²SCAN+rVV10", "program": "dft", "energy_above_hull_meV_per_atom": 57}, "notes_on_the_results": {"notes": ["By their coarse meshes of k-points, the list's energies can be several meV off.", "The crystal's relaxation moved far from the starting structure.", "The magnetic order is undecided, since the lowest states are too close to rank with confidence. One of them has opposed spins and no net moment, and the values are for another.", "This is the lowest state found from 22 collinear starts. The list's distances and energies, per Re, are from rougher runs with fewer k-points, on the structure relaxed from parallel spins. With the two compared states relaxed and with the full k-points, the best other state lies 2.4 meV per Re higher. The list leaves out further states, from +42 up.", "It isn't a half-metal: the majority spin has a gap of 0.08 eV, but the Fermi level lies 0.09 eV above it."]}}